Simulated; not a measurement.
{"formula": "TaCuGe", "space_group": "Pnma", "property": "electric field gradients and quadrupole couplings", "method": {"name": "r²SCAN", "program": "dft", "known_error": "In our tests on 74 crystals, 83 quadrupole couplings of various elements lay typically 10% from the measured ones, and within 25% four times in five, though small ones can be far off."}, "notes": ["The gradients are for atoms at rest. Vzz is the tensor's principal value of largest size. A coupling is the size of eQVzz/h, for the isotope's tabulated quadrupole moment Q (Stone, IAEA, INDC(NDS)-0833, 2021).", "Spin–orbit coupling is left out, which can move the gradients at and beside Ta. In our tests it moved some heavy elements' by next to nothing, and Bi's in Bi₂Se₃ by over half."], "caution": "Some of these results are doubtful; see the notes after them.", "structure": {"cell": {"a": 6.353, "b": 3.717, "c": 7.402}, "sites": [["Ta", "4c", 0.0159, 0.25, 0.1632], ["Cu", "4c", 0.1598, 0.25, 0.5741], ["Ge", "4c", 0.2846, 0.25, 0.878]], "relaxed_in": "r²SCAN", "starting_structure": "a calculated one from the Alexandria database"}, "values": {"sites": {"Ta": {"Vzz_1e21_V_per_m2": 5.14, "asymmetry": 0.31, "isotope": "181Ta", "quadrupole_coupling_size_MHz": 394, "highest_NQR_line_MHz": 83.7}, "Cu": {"Vzz_1e21_V_per_m2": 1.39, "asymmetry": 0.52, "Vzz_axis": "towards a neighbouring Ge", "isotope": "63Cu", "quadrupole_coupling_size_MHz": 7.41, "highest_NQR_line_MHz": 3.87}, "Ge": {"Vzz_1e21_V_per_m2": 6.58, "asymmetry": 0.06, "isotope": "73Ge", "quadrupole_coupling_size_MHz": 31.2, "highest_NQR_line_MHz": 5.2}}}, "ground_state": {"method": "r²SCAN", "program": "dft", "energy_above_hull_meV_per_atom": 35, "magnetic_order": "none"}, "notes_on_the_results": {"notes": ["By Löwdin's projections, Cu's d orbitals hold 9.67 electrons, and dxy + dx²−y² − (dxz + dyz)/2 − dz² is 0.00, with z along the axis of Vzz. These counts move charge from anions to cations, so they compare only between sites with like neighbours, and to about 0.03 electron. A positive imbalance makes Vzz more positive, but uneven p orbitals, which aren't counted, often outweigh it.", "At Ta and Ge, a coarser mesh of k-points may change the gradient by up to a quarter, or by 0.04 × 10²¹ V/m² where it is small."]}, "run_times": {"this_property": ["r²SCAN single point with electric field gradients (12 atoms, 1,008 k-points): 24 s on 16 vCPUs (Intel Xeon).", "r²SCAN single point with electric field gradients (12 atoms, 500 k-points): 42 s on 4 vCPUs (Intel Xeon).", "r²SCAN single point (12 atoms, 500 k-points): 70 s on 4 vCPUs (Intel Xeon).", "Together these used 14 vCPU-minutes."]}}